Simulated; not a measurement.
{"formula": "C17H23NO4", "space_group": "P1", "property": "Bader charges", "method": {"name": "r²SCAN+rVV10, with Bader's analysis of the density", "program": "our DFT code", "known_error": "In our tests on over 100 crystals, our DFT code's and VASP's mean charges of an element differed by 0.01 e in the median, and by about 0.3 e at most, in perchlorates, where our DFT code's match a calculation with all the electrons."}, "notes": ["Sites are numbered by element in the order of the structure's list, and are given only where an element's atoms differ by 0.05 e or more.", "A Bader charge is not an oxidation state: in a salt it's usually smaller, and in an alloy it also counts how the atoms share the space.", "Our own script averages the atoms' charges, and gives any maximum of the density on a bond between two like atoms of a non-metal or metalloid to those atoms.", "The remaining notes are on the crystal's structure and ground state.", "In a crystal of molecules, the gap in r²SCAN+rVV10 was typically 35 to 45% narrower than by G₀W₀ in our tests."], "structure": {"cell": {"a": 5.377, "b": 5.881, "c": 12.021, "alpha": 95.64, "beta": 92.76, "gamma": 108.74}, "sites": [["C", "1a", 0, 0, 0], ["C", "1a", -0.0053, 0.7112, 0.8389], ["C", "1a", 0.0234, 0.8265, 0.0817], ["C", "1a", 0.0419, 0.5415, 0.9185], ["C", "1a", 0.1045, 0.9471, 0.6846], ["C", "1a", 0.1767, 0.6692, 0.0325], ["C", "1a", 0.1958, 0.1434, 0.5162], ["C", "1a", 0.2292, 0.844, 0.7754], ["C", "1a", 0.3296, 0.3598, 0.3494], ["C", "1a", 0.342, 0.1753, 0.4121], ["C", "1a", 0.482, 0.4133, 0.2594], ["C", "1a", 0.5015, 0.0391, 0.3795], ["C", "1a", 0.646, 0.2807, 0.2291], ["C", "1a", 0.6527, 0.0915, 0.2886], ["C", "1a", 0.8038, 0.5694, 0.7369], ["C", "1a", 0.8316, 0.7495, 0.6503], ["C", "1a", 0.8669, 0.6507, 0.5324], ["H", "1a", -0.0169, 0.1005, 0.494], ["H", "1a", 0.0902, 0.1224, 0.7164], ["H", "1a", 0.1208, 0.93, 0.1616], ["H", "1a", 0.1553, 0.438, 0.8774], ["H", "1a", 0.1948, 0.1268, 0.9896], ["H", "1a", 0.1857, 0.5349, 0.0878], ["H", "1a", 0.2079, 0.4685, 0.3743], ["H", "1a", 0.2599, 0.3166, 0.5702], ["H", "1a", 0.2989, 0.7045, 0.7342], ["H", "1a", 0.3801, 0.7815, 0.0243], ["H", "1a", 0.477, 0.5631, 0.2147], ["H", "1a", 0.5091, 0.8936, 0.4265], ["H", "1a", 0.5217, 0.312, 0.79], ["H", "1a", 0.5869, 0.9554, 0.8522], ["H", "1a", 0.6691, 0.823, 0.6511], ["H", "1a", 0.7688, 0.3263, 0.1603], ["H", "1a", 0.7801, -0.013, 0.2661], ["H", "1a", 0.7706, 0.7173, 0.4669], ["H", "1a", 0.8004, 0.4537, 0.5173], ["H", "1a", 0.8253, 0.7124, 0.0971], ["H", "1a", 0.881, 0.426, 0.704], ["H", "1a", 0.8485, 0.4138, 0.9313], ["H", "1a", 0.8737, 0.1026, 0.0288], ["O", "1a", 0.1481, 0.7299, 0.5249], ["O", "1a", 0.446, 0.0241, 0.839], ["O", "1a", 0.5411, 0.4661, 0.7608], ["O", "1a", 0.8753, 0.8758, 0.8924], ["N", "1a", 0.2525, 0.971, 0.5848]], "relaxed_in": "r²SCAN+rVV10", "starting_structure": "a measured one from the Crystallography Open Database"}, "values": {"mean_charges_e": {"C": 0.17, "H": 0.09, "O": -1.07, "N": -0.57}, "charges_of_unlike_sites_e": {"C1": 0.47, "C2": 0.47, "C3": 0.02, "C4": 0.01, "C5": 0.34, "C6": 0.03, "C7": 0.32, "C8": 0.5, "C9": -0.05, "C10": -0.03, "C11": -0.05, "C12": -0.05, "C13": -0.05, "C14": -0.05, "C15": 0.57, "C16": -0.01, "C17": 0.43, "H1": 0.02, "H2": 0.04, "H3": 0.03, "H4": 0.03, "H5": 0.04, "H6": 0.0, "H7": 0.08, "H8": 0.07, "H9": 0.07, "H10": 0.01, "H11": 0.04, "H12": 0.07, "H13": 0.62, "H14": 0.63, "H15": 0.06, "H16": 0.03, "H17": 0.05, "H18": 0.02, "H19": 0.05, "H20": -0.01, "H21": 0.0, "H22": 0.0, "H23": 0.01, "O1": -0.76, "O2": -1.2, "O3": -1.2, "O4": -1.13}, "mean_basin_volumes_Å3": {"C": 8.6, "H": 6.0, "O": 14.1, "N": 11.0}}, "ground_state": {"method": "r²SCAN+rVV10", "program": "our DFT code", "energy_above_hull_meV_per_atom": 204, "magnetic_order": "none"}, "notes_on_the_results": {"notes": ["The remaining notes are on the crystal's structure and ground state.", "Its volume ends 8% smaller than in the measured structure from which it began. The calculation leaves out thermal and zero-point expansion."]}, "run_times": {"this_property": ["Our DFT code, r²SCAN+rVV10 single point with Bader charges (45 atoms, 120 k-points): 24 s on 16 vCPUs (AMD EPYC)."]}}